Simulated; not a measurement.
{"material": "β-Al₀.₂₅In₀.₂₅Ga₁.₅O₃/β-Al₁.₂₅Ga₀.₇₅O₃ on β-Al₀.₂₅Ga₁.₇₅O₃(010)", "family": "junctions of β-Ga₂O₃'s alloys", "design": {"substrate": "beta-Al0.25Ga1.75O3", "face": "010", "first": "beta-Al0.25In0.25Ga1.5O3", "second": "beta-Al1.25Ga0.75O3"}, "junction": "β-Al₀.₂₅In₀.₂₅Ga₁.₅O₃/β-Al₁.₂₅Ga₀.₇₅O₃ on β-Al₀.₂₅Ga₁.₇₅O₃(010)", "structure": "β-gallia", "substrate": "β-Al₀.₂₅Ga₁.₇₅O₃", "face": "(010)", "method": {"program": "dft", "version": "0.2.0 for most permittivities and relaxations of superlattices", "settings": "PAW at 520 eV. Each layer is relaxed in r²SCAN as a strained bulk crystal. Its band edges are those of a dielectric-dependent hybrid, which is PBE0 with its share of exact exchange set once to the inverse of the layer's electronic permittivity in r²SCAN. r²SCAN adds the shifts from a finer k-mesh and from spin–orbit coupling. The potentials at the atoms of an r²SCAN superlattice line up the two layers, whose middles are held while the interfaces relax, and the barriers are the mean of its two interfaces'."}, "check_against_measurements": {"summary": "The barrier for electrons was compared with 10 measured junctions of β-(Al,Ga)₂O₃ on β-Ga₂O₃ (Bhuiyan et al., 2020, 2021 and 2023; Wakabayashi et al., 2018), each a valence offset from photoemission plus measured gaps, with up to 52% Al, which was rounded to eighths. Its mean error was 0.07 eV in a value and 0.12 eV in a change between two junctions, but nine of the ten come from one laboratory and are uncertain by 0.15 to 0.2 eV, and four are on (100), which isn't offered here since its calculated value depends by up to 0.2 eV on where the alloy's cell is cut. The barrier for holes, on which the type of alignment rests, failed its check, and the face's effect, alloys with In or more Al, other substrates and the gaps are unchecked.", "properties": {"barrier for electrons": {"bar": "met", "least_change_taken_as_resolved": "0.2 eV"}}, "failed": {"barrier for holes": "an error in a change of 0.133 eV, against a bar of 0.06 and 0.125 for predicting no change"}}, "warnings": "An alloy is one small ordered cell, the interfaces are undoped, and the atoms don't vibrate. Whether a layer could be grown, or would relax its strain, separate or take another structure, is untested.", "definitions": "The barrier for electrons is the second layer's conduction edge less the first's, and that for holes is the first's valence edge less the second's. Of the four methods, the last is the result, and the only one that the check against measurements speaks of. The substrate only sets the lattice in the plane. Strain is positive under tension, against a lattice that in an alloy is interpolated linearly between calculated ones.", "barriers_from_the_first_layer_into_the_second_eV": {"r²SCAN": {"electrons": 1.227, "holes": -0.233}, "HSE06": {"electrons": 1.194, "holes": -0.184}, "dielectric-dependent hybrid": {"electrons": 1.338, "holes": 0.072}, "that hybrid with spin–orbit coupling": {"electrons": 1.338, "holes": 0.071}}, "calculated_alignment": "between straddling and staggered, as one barrier is under 0.1 eV", "layers": [{"material": "β-Al₀.₂₅In₀.₂₅Ga₁.₅O₃", "is_an_ordered_model_of_an_alloy": true, "strains_along_the_cell_vectors_in_the_plane_percent": [-0.91, -1.47], "principal_strains_in_the_plane_percent": [-1.81, -0.77], "strain_along_the_growth_percent": 0.75, "mean_bonds_A": {"In–O": 2.127, "Ga–O": 2.0, "Al–O": 1.946, "Ga–O in tetrahedra": 1.839}, "electronic_permittivity_r2scan": 3.69, "share_of_exact_exchange": 0.271, "orbitals_of_the_edges_r2scan": {"valence": {"O 2p": 0.985, "Ga 3d": 0.011}, "conduction": {"O 2s": 0.307, "O 2p": 0.038, "In 5s": 0.118, "Ga 4s": 0.487, "Ga 4p": 0.01, "Al 3s": 0.038}}, "gap_eV": {"r²SCAN": 2.987, "HSE06": 4.106, "dielectric-dependent hybrid": 5.038, "that hybrid with spin–orbit coupling": 5.039}, "structure_before_relaxing_A": {"symbols": ["O", "O", "O", "O", "O", "O", "O", "O", "O", "O", "O", "O", "In", "Ga", "Ga", "Al", "Ga", "Ga", "Ga", "Ga"], "cell": [[5.785, 0.0, 0.0], [-2.9179, 11.843862, 0.0], [0.0, 0.0, 3.094023]], "positions": [[0.154896, 1.954237, 0.0], [2.752158, 2.048988, 0.0], [0.039466, 5.874555, 0.0], [2.827633, 5.969306, 0.0], [0.114941, 9.794874, 0.0], [2.712203, 9.889625, 0.0], [4.286583, 0.047375, 1.547011], [1.573892, 3.872943, 1.547011], [4.171153, 3.967694, 1.547011], [-1.304054, 7.876168, 1.547011], [1.293208, 7.970919, 1.547011], [-1.419484, 11.796486, 1.547011], [2.976424, 4.026913, 0.0], [-0.109324, 7.816949, 0.0], [1.349626, 1.895018, 1.547011], [1.517474, 9.948844, 1.547011], [4.336464, 1.065948, 0.0], [-1.469364, 10.777914, 0.0], [-0.010414, 4.855983, 1.547011], [2.877514, 6.987878, 1.547011]]}, "structure_after_relaxing_A": {"symbols": ["O", "O", "O", "O", "O", "O", "O", "O", "O", "O", "O", "O", "In", "Ga", "Ga", "Al", "Ga", "Ga", "Ga", "Ga"], "cell": [[5.785, 0.0, 0.0], [-2.9179, 11.843862, 0.0], [0.0, 0.0, 3.093067]], "positions": [[0.105849, 1.81998, 0.0], [2.689978, 1.885743, 0.0], [0.091205, 5.96094, 0.0], [2.87409, 6.164161, 0.0], [0.152513, 9.838419, 0.0], [2.642311, 9.889131, 0.0], [4.281911, -0.0576, 1.546534], [1.48572, 3.80589, 1.546534], [4.348809, 3.938535, 1.546534], [-1.252983, 7.975357, 1.546534], [1.304293, 8.083851, 1.546534], [-1.468505, 11.703979, 1.546534], [2.980587, 4.041826, 0.0], [-0.069466, 7.885078, 0.0], [1.27373, 1.772054, 1.546534], [1.498665, 9.966135, 1.546534], [4.285158, 0.938966, 0.0], [-1.501737, 10.711446, 0.0], [0.04379, 4.955369, 1.546534], [2.90508, 7.159357, 1.546534]]}}, {"material": "β-Al₁.₂₅Ga₀.₇₅O₃", "is_an_ordered_model_of_an_alloy": true, "strains_along_the_cell_vectors_in_the_plane_percent": [1.67, 1.86], "principal_strains_in_the_plane_percent": [1.64, 1.94], "strain_along_the_growth_percent": -1.38, "mean_bonds_A": {"Al–O": 1.942, "Al–O in tetrahedra": 1.794, "Ga–O in tetrahedra": 1.849}, "electronic_permittivity_r2scan": 3.27, "share_of_exact_exchange": 0.306, "orbitals_of_the_edges_r2scan": {"valence": {"O 2p": 0.98, "Al 3p": 0.006, "Ga 4p": 0.006}, "conduction": {"O 2s": 0.297, "O 2p": 0.069, "Al 3s": 0.231, "Al 3p": 0.006, "Ga 4s": 0.377, "Ga 4p": 0.019}}, "gap_eV": {"r²SCAN": 3.981, "HSE06": 5.116, "dielectric-dependent hybrid": 6.448, "that hybrid with spin–orbit coupling": 6.448}, "structure_before_relaxing_A": {"symbols": ["O", "O", "O", "O", "O", "O", "O", "O", "O", "O", "O", "O", "Al", "Al", "Al", "Al", "Al", "Ga", "Ga", "Ga"], "cell": [[5.785, 0.0, 0.0], [-2.9179, 11.843862, 0.0], [0.0, 0.0, 2.926644]], "positions": [[0.154896, 1.954237, 0.0], [2.752158, 2.048988, 0.0], [0.039466, 5.874555, 0.0], [2.827633, 5.969306, 0.0], [0.114941, 9.794874, 0.0], [2.712203, 9.889625, 0.0], [4.286583, 0.047375, 1.463322], [1.573892, 3.872943, 1.463322], [4.171153, 3.967694, 1.463322], [-1.304054, 7.876168, 1.463322], [1.293208, 7.970919, 1.463322], [-1.419484, 11.796486, 1.463322], [2.976424, 4.026913, 0.0], [-0.109324, 7.816949, 0.0], [1.349626, 1.895018, 1.463322], [1.517474, 9.948844, 1.463322], [4.336464, 1.065948, 0.0], [-1.469364, 10.777914, 0.0], [-0.010414, 4.855983, 1.463322], [2.877514, 6.987878, 1.463322]]}, "structure_after_relaxing_A": {"symbols": ["O", "O", "O", "O", "O", "O", "O", "O", "O", "O", "O", "O", "Al", "Al", "Al", "Al", "Al", "Ga", "Ga", "Ga"], "cell": [[5.785, 0.0, 0.0], [-2.9179, 11.843862, 0.0], [0.0, 0.0, 2.917321]], "positions": [[0.160768, 1.87484, 0.0], [2.783615, 2.045661, 0.0], [0.048832, 5.939894, -0.0], [2.823678, 5.892311, 0.0], [0.127642, 9.784902, 0.0], [2.651423, 9.945365, -0.0], [4.286815, 0.067855, 1.45866], [1.577637, 3.812955, 1.45866], [4.13276, 3.981685, 1.45866], [-1.259807, 7.865062, 1.45866], [1.288203, 8.013937, 1.45866], [-1.404596, 11.851659, 1.45866], [2.948819, 4.004038, 0.0], [-0.064225, 7.817815, -0.0], [1.368285, 1.86803, 1.45866], [1.472939, 10.001293, 1.45866], [4.342061, 1.076042, -0.0], [-1.485521, 10.759652, 0.0], [-0.016827, 4.832728, 1.45866], [2.888495, 7.002894, 1.45866]]}}], "superlattice": {"thicknesses_A": {"β-Al₀.₂₅In₀.₂₅Ga₁.₅O₃": 10.8, "β-Al₁.₂₅Ga₀.₇₅O₃": 10.2}, "atoms_held": [2, 5, 9, 12, 16, 19, 22, 25, 29, 32, 36, 39, 44, 47, 50, 53, 58, 61, 64, 67, 71, 74, 78, 81, 85, 88, 93, 96, 100, 103, 107, 110, 113, 116, 121, 124, 127, 130, 135, 138], "structure_before_relaxing_A": {"symbols": ["O", "O", "O", "O", "O", "O", "O", "O", "O", "O", "O", "O", "O", "O", "O", "O", "O", "O", "O", "O", "O", "O", "O", "O", "O", "O", "O", "O", "O", "O", "O", "O", "O", "O", "O", "O", "O", "O", "O", "O", "O", "O", "In", "In", "In", "In", "Ga", "Ga", "Ga", "Ga", "Ga", "Ga", "Al", "Al", "Al", "Al", "Ga", "Ga", "Ga", "Ga", "Ga", "Ga", "Ga", "Ga", "Ga", "Ga", "Ga", "Ga", "Ga", "Ga", "O", "O", "O", "O", "O", "O", "O", "O", "O", "O", "O", "O", "O", "O", "O", "O", "O", "O", "O", "O", "O", "O", "O", "O", "O", "O", "O", "O", "O", "O", "O", "O", "O", "O", "O", "O", "O", "O", "O", "O", "O", "O", "Al", "Al", "Al", "Al", "Al", "Al", "Al", "Al", "Al", "Al", "Al", "Al", "Al", "Al", "Al", "Al", "Al", "Ga", "Ga", "Ga", "Ga", "Ga", "Ga", "Ga", "Ga", "Ga", "Ga", "Ga"], "cell": [[5.785, 0.0, 0.0], [-2.9179, 11.843862, 0.0], [0.0, 0.0, 21.036358]], "positions": [[0.105849, 1.81998, -0.0], [0.105849, 1.81998, 3.093067], [0.105849, 1.81998, 6.186134], [0.105849, 1.81998, 9.279201], [2.689978, 1.885743, 3.093067], [2.689978, 1.885743, 6.186134], [2.689978, 1.885743, 9.279201], [0.091205, 5.96094, -0.0], [0.091205, 5.96094, 3.093067], [0.091205, 5.96094, 6.186134], [0.091205, 5.96094, 9.279201], [2.87409, 6.164161, 3.093067], [2.87409, 6.164161, 6.186134], [2.87409, 6.164161, 9.279201], [0.152513, 9.838419, -0.0], [0.152513, 9.838419, 3.093067], [0.152513, 9.838419, 6.186134], [0.152513, 9.838419, 9.279201], [2.642311, 9.889131, 3.093067], [2.642311, 9.889131, 6.186134], [2.642311, 9.889131, 9.279201], [1.364011, 11.786262, 1.546534], [1.364011, 11.786262, 4.639601], [1.364011, 11.786262, 7.732668], [1.48572, 3.80589, 1.546534], [1.48572, 3.80589, 4.639601], [1.48572, 3.80589, 7.732668], [1.48572, 3.80589, 10.825735], [4.348809, 3.938535, 1.546534], [4.348809, 3.938535, 4.639601], [4.348809, 3.938535, 7.732668], [-1.252983, 7.975357, 1.546534], [-1.252983, 7.975357, 4.639601], [-1.252983, 7.975357, 7.732668], [-1.252983, 7.975357, 10.825735], [1.304293, 8.083851, 1.546534], [1.304293, 8.083851, 4.639601], [1.304293, 8.083851, 7.732668], [-1.468505, 11.703979, 1.546534], [-1.468505, 11.703979, 4.639601], [-1.468505, 11.703979, 7.732668], [-1.468505, 11.703979, 10.825735], [2.980587, 4.041826, -0.0], [2.980587, 4.041826, 3.093067], [2.980587, 4.041826, 6.186134], [2.980587, 4.041826, 9.279201], [-0.069466, 7.885078, 3.093067], [-0.069466, 7.885078, 6.186134], [-0.069466, 7.885078, 9.279201], [1.27373, 1.772054, 1.546534], [1.27373, 1.772054, 4.639601], [1.27373, 1.772054, 7.732668], [1.498665, 9.966135, 1.546534], [1.498665, 9.966135, 4.639601], [1.498665, 9.966135, 7.732668], [1.498665, 9.966135, 10.825735], [4.285158, 0.938966, -0.0], [4.285158, 0.938966, 3.093067], [4.285158, 0.938966, 6.186134], [4.285158, 0.938966, 9.279201], [-1.501737, 10.711446, 3.093067], [-1.501737, 10.711446, 6.186134], [-1.501737, 10.711446, 9.279201], [0.04379, 4.955369, 1.546534], [0.04379, 4.955369, 4.639601], [0.04379, 4.955369, 7.732668], [2.90508, 7.159357, 1.546534], [2.90508, 7.159357, 4.639601], [2.90508, 7.159357, 7.732668], [2.90508, 7.159357, 10.825735], [0.160768, 1.87484, 12.284395], [0.160768, 1.87484, 15.201716], [0.160768, 1.87484, 18.119037], [2.783615, 2.045661, 12.284395], [2.783615, 2.045661, 15.201716], [2.783615, 2.045661, 18.119037], [2.783615, 2.045661, 0.0], [0.048832, 5.939894, 12.284395], [0.048832, 5.939894, 15.201716], [0.048832, 5.939894, 18.119037], [2.823678, 5.892311, 12.284395], [2.823678, 5.892311, 15.201716], [2.823678, 5.892311, 18.119037], [2.823678, 5.892311, 0.0], [0.127642, 9.784902, 12.284395], [0.127642, 9.784902, 15.201716], [0.127642, 9.784902, 18.119037], [2.651423, 9.945365, 12.284395], [2.651423, 9.945365, 15.201716], [2.651423, 9.945365, 18.119037], [2.651423, 9.945365, 0.0], [4.286815, 0.067855, 10.825734], [4.286815, 0.067855, 13.743055], [4.286815, 0.067855, 16.660376], [4.286815, 0.067855, 19.577697], [1.577637, 3.812955, 13.743055], [1.577637, 3.812955, 16.660376], [1.577637, 3.812955, 19.577697], [4.13276, 3.981685, 10.825734], [4.13276, 3.981685, 13.743055], [4.13276, 3.981685, 16.660376], [4.13276, 3.981685, 19.577697], [-1.259807, 7.865062, 13.743055], [-1.259807, 7.865062, 16.660376], [-1.259807, 7.865062, 19.577697], [1.288203, 8.013937, 10.825734], [1.288203, 8.013937, 13.743055], [1.288203, 8.013937, 16.660376], [1.288203, 8.013937, 19.577697], [1.513304, 0.007797, 13.743055], [1.513304, 0.007797, 16.660376], [1.513304, 0.007797, 19.577697], [2.948819, 4.004038, 12.284395], [2.948819, 4.004038, 15.201716], [2.948819, 4.004038, 18.119037], [-0.064225, 7.817815, 12.284395], [-0.064225, 7.817815, 15.201716], [-0.064225, 7.817815, 18.119037], [-0.064225, 7.817815, 0.0], [1.368285, 1.86803, 10.825734], [1.368285, 1.86803, 13.743055], [1.368285, 1.86803, 16.660376], [1.368285, 1.86803, 19.577697], [1.472939, 10.001293, 13.743055], [1.472939, 10.001293, 16.660376], [1.472939, 10.001293, 19.577697], [4.342061, 1.076042, 12.284395], [4.342061, 1.076042, 15.201716], [4.342061, 1.076042, 18.119037], [-1.485521, 10.759652, 12.284395], [-1.485521, 10.759652, 15.201716], [-1.485521, 10.759652, 18.119037], [-1.485521, 10.759652, 0.0], [-0.016827, 4.832728, 10.825734], [-0.016827, 4.832728, 13.743055], [-0.016827, 4.832728, 16.660376], [-0.016827, 4.832728, 19.577697], [2.888495, 7.002894, 13.743055], [2.888495, 7.002894, 16.660376], [2.888495, 7.002894, 19.577697]]}, "structure_after_relaxing_A": {"symbols": ["O", "O", "O", "O", "O", "O", "O", "O", "O", "O", "O", "O", "O", "O", "O", "O", "O", "O", "O", "O", "O", "O", "O", "O", "O", "O", "O", "O", "O", "O", "O", "O", "O", "O", "O", "O", "O", "O", "O", "O", "O", "O", "In", "In", "In", "In", "Ga", "Ga", "Ga", "Ga", "Ga", "Ga", "Al", "Al", "Al", "Al", "Ga", "Ga", "Ga", "Ga", "Ga", "Ga", "Ga", "Ga", "Ga", "Ga", "Ga", "Ga", "Ga", "Ga", "O", "O", "O", "O", "O", "O", "O", "O", "O", "O", "O", "O", "O", "O", "O", "O", "O", "O", "O", "O", "O", "O", "O", "O", "O", "O", "O", "O", "O", "O", "O", "O", "O", "O", "O", "O", "O", "O", "O", "O", "O", "O", "Al", "Al", "Al", "Al", "Al", "Al", "Al", "Al", "Al", "Al", "Al", "Al", "Al", "Al", "Al", "Al", "Al", "Ga", "Ga", "Ga", "Ga", "Ga", "Ga", "Ga", "Ga", "Ga", "Ga", "Ga"], "cell": [[5.785, 0.0, 0.0], [-2.9179, 11.843862, 0.0], [0.0, 0.0, 21.036358]], "positions": [[0.136169, 1.870429, -0.011381], [0.100088, 1.832489, 3.103042], [0.105849, 1.81998, 6.186134], [0.139495, 1.862251, 9.331134], [2.687139, 1.897697, 3.107217], [2.689978, 1.885743, 6.186134], [2.688231, 1.901856, 9.316733], [0.065207, 5.976744, 0.034663], [0.093723, 5.967428, 3.105314], [0.091205, 5.96094, 6.186134], [0.062877, 5.904622, 9.285167], [2.882496, 6.171666, 3.102317], [2.87409, 6.164161, 6.186134], [2.855171, 6.144994, 9.231942], [0.133413, 9.794222, 0.034569], [0.151641, 9.837189, 3.094222], [0.152513, 9.838419, 6.186134], [0.144406, 9.834069, 9.287171], [2.643238, 9.872298, 3.097305], [2.642311, 9.889131, 6.186134], [2.643255, 9.915494, 9.265583], [1.360818, 11.799582, 1.561171], [1.364011, 11.786262, 4.639601], [1.367838, 11.803612, 7.747471], [1.491453, 3.816226, 1.555877], [1.48572, 3.80589, 4.639601], [1.495526, 3.803328, 7.745669], [1.531513, 3.779072, 10.923886], [4.366414, 3.916771, 1.548442], [4.348809, 3.938535, 4.639601], [4.343636, 3.913496, 7.751023], [-1.220987, 7.960037, 1.510791], [-1.252983, 7.975357, 4.639601], [-1.24959, 7.971882, 7.737989], [-1.261098, 7.911799, 10.843062], [1.285902, 8.076533, 1.519472], [1.304293, 8.083851, 4.639601], [1.298497, 8.087418, 7.739431], [-1.465693, 11.7289, 1.587621], [-1.468505, 11.703979, 4.639601], [-1.465484, 11.725101, 7.717159], [-1.441732, 11.801939, 10.757554], [2.995156, 4.049833, -1.8e-05], [2.986062, 4.05107, 3.090505], [2.980587, 4.041826, 6.186134], [2.991319, 4.045242, 9.322288], [-0.073731, 7.883989, 3.087114], [-0.069466, 7.885078, 6.186134], [-0.080221, 7.851336, 9.293269], [1.271165, 1.798403, 1.560952], [1.27373, 1.772054, 4.639601], [1.271519, 1.793288, 7.742012], [1.483383, 9.968485, 1.567911], [1.498665, 9.966135, 4.639601], [1.494755, 9.97327, 7.732317], [1.483143, 9.983416, 10.780643], [4.310088, 0.982863, 0.035684], [4.279775, 0.954662, 3.105127], [4.285158, 0.938966, 6.186134], [4.309931, 0.974809, 9.288058], [-1.50628, 10.708951, 3.107325], [-1.501737, 10.711446, 6.186134], [-1.497536, 10.741012, 9.259346], [0.047517, 4.962704, 1.564069], [0.04379, 4.955369, 4.639601], [0.039999, 4.936524, 7.722082], [2.913689, 7.191728, 1.577057], [2.90508, 7.159357, 4.639601], [2.901609, 7.169386, 7.717949], [2.891606, 7.076701, 10.805537], [0.163525, 1.818076, 12.274141], [0.160768, 1.87484, 15.201716], [0.162515, 1.829062, 18.111089], [2.783034, 2.018542, 12.278052], [2.783615, 2.045661, 15.201716], [2.779215, 2.026028, 18.121732], [2.687255, 1.908275, 0.011013], [0.069917, 5.978748, 12.278433], [0.048832, 5.939894, 15.201716], [0.074916, 5.98378, 18.095897], [2.824439, 5.90942, 12.239036], [2.823678, 5.892311, 15.201716], [2.832552, 5.92483, 18.155076], [2.848995, 6.136727, 0.092461], [0.126374, 9.784762, 12.283654], [0.127642, 9.784902, 15.201716], [0.126812, 9.784564, 18.106323], [2.652735, 9.926901, 12.265689], [2.651423, 9.945365, 15.201716], [2.658425, 9.914141, 18.1217], [2.641153, 9.917149, 0.056669], [4.277827, -0.002944, 10.849424], [4.287526, 0.061847, 13.746862], [4.286815, 0.067855, 16.660376], [4.275388, -0.006008, 19.524299], [1.575693, 3.812, 13.74509], [1.577637, 3.812955, 16.660376], [1.529731, 3.795798, 19.45351], [4.23451, 3.961944, 10.991124], [4.133136, 3.99456, 13.766057], [4.13276, 3.981685, 16.660376], [4.251456, 3.970124, 19.390944], [-1.261866, 7.860618, 13.744913], [-1.259807, 7.865062, 16.660376], [-1.227798, 7.90663, 19.58725], [1.296324, 8.050537, 10.830259], [1.291041, 8.016135, 13.744318], [1.288203, 8.013937, 16.660376], [1.284255, 8.044891, 19.589028], [1.513073, -0.010148, 13.725875], [1.513304, 0.007797, 16.660376], [1.479317, -0.039175, 19.615667], [2.945244, 3.993631, 12.327258], [2.948819, 4.004038, 15.201716], [2.944886, 4.008967, 18.074476], [-0.058562, 7.847495, 12.292869], [-0.064225, 7.817815, 15.201716], [-0.058533, 7.844819, 18.10774], [-0.049155, 7.869765, 0.02639], [1.339247, 1.813939, 10.804954], [1.364656, 1.845971, 13.734165], [1.368285, 1.86803, 16.660376], [1.342829, 1.820224, 19.565997], [1.476544, 10.003029, 13.735731], [1.472939, 10.001293, 16.660376], [1.477288, 9.980472, 19.594164], [4.336737, 1.051169, 12.276058], [4.342061, 1.076042, 15.201716], [4.33581, 1.066146, 18.115372], [-1.488497, 10.747821, 12.252117], [-1.485521, 10.759652, 15.201716], [-1.489196, 10.75342, 18.125105], [-1.492868, 10.725334, 0.060653], [0.019549, 4.871424, 10.822665], [-0.017181, 4.849477, 13.729164], [-0.016827, 4.832728, 16.660376], [0.025493, 4.900653, 19.5616], [2.88714, 6.997433, 13.728838], [2.888495, 7.002894, 16.660376], [2.907338, 7.10074, 19.579774]]}}, "run_times": ["r²SCAN relaxation of a strained layer in the DFT code, 2 runs (20 atoms): 42 to 72 s each on 16 vCPUs (Intel Xeon).", "r²SCAN bands and permittivity of a strained layer in the DFT code, 2 runs (20 atoms): 103 to 204 s each on 16 vCPUs (AMD EPYC, Intel Xeon).", "r²SCAN, HSE06, dielectric-dependent hybrid and spin–orbit levels of a strained layer in the DFT code, 2 runs (20 atoms): 73 to 111 s each on 16 vCPUs (AMD EPYC, Intel Xeon).", "r²SCAN relaxation of the superlattice (140 atoms): 97 s on 16 vCPUs (AMD EPYC)."]}